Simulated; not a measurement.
{"formula": "Mg5SeS4", "space_group": "I4/mmm", "property": "point defect", "of": {"defect": "interstitial Se"}, "method": {"name": "DD-RSH-CAM supercell at one k-point, with the atoms held where r²SCAN left them after a search in PBEsol, and corrected for its size", "program": "VASP 6.6.1, with our DFT code for the band gap and the permittivities, and pydefect 0.10.1 for the correction", "known_error": "This sort of defect wasn't checked systematically, but donors' levels deeper than 0.1 eV were 0.4 eV from measured ones on average, and anion vacancies' 0.2 eV."}, "notes": ["Charges from +2 to −2 were calculated, in a supercell of 90 atoms whose images lie 11.2 Å apart. There, at one mean-value k-point, away from Γ, VASP relaxed 22 defect structures with PBEsol, and then, with r²SCAN, the best at each charge that the defect held. A relaxation stops, often at its first step in the second functional, once it is predicted to gain under 4 meV more in the first or 8 meV in the second, and that gain is counted. One that runs out of steps may have up to 50 meV left. The size correction (after Kumagai and Oba) uses a static permittivity of 15.5 to 15.9 by axis.", "Each charge's spin was chosen at a k-point that splits degenerate levels, and in PBEsol unless another came close there, so a higher one may be the true one. Only its likeliest places were calculated, so a lower one may have been missed. Only the nearest neighbours are listed, so longer bonds may be left out.", "The remaining notes are on the crystal's structure and ground state.", "The gap in r²SCAN is typically 20 to 30% too narrow, by our tests."], "caution": "Some of these results are doubtful; see the notes after them.", "structure": {"cell": {"a": 3.722, "c": 26.274}, "sites": [["Mg", "2a", 0, 0, 0], ["Mg", "4e", 0, 0, 0.2003], ["Mg", "4e", 0, 0, 0.3964], ["Se", "2b", 0, 0, 0.5], ["S", "4e", 0, 0, 0.1018], ["S", "4e", 0, 0, 0.2989]], "relaxed_in": "r²SCAN", "starting_structure": "a calculated one from the Alexandria database"}, "values": {"host_band_gap_eV": 4.11, "stable_charges": [2, 1, 0, -2], "transition_levels": [{"charges": "+2/+1", "above_valence_band_eV": 0.53, "below_conduction_band_eV": 3.58}, {"charges": "+1/0", "above_valence_band_eV": 1.04, "below_conduction_band_eV": 3.07}, {"charges": "0/-2", "above_valence_band_eV": 3.86, "below_conduction_band_eV": 0.25}]}, "ground_state": {"method": "r²SCAN", "program": "our DFT code", "energy_above_hull_meV_per_atom": 13, "magnetic_order": "none"}, "notes_on_the_results": {"notes": ["VASP then ran DD-RSH-CAM on six of the defect's structures and on the perfect cell, with the atoms held. Those are the states that were stable in r²SCAN or might become so, and the hybrid hasn't tested any other charge. The valence-band top is the perfect cell's highest level, moved by r²SCAN's step from its k-point to the true top, and the gap of 4.1 eV is DD-RSH-CAM's by our DFT code. DD-RSH-CAM's share of exact exchange falls from 100% at short range to 20% at long range, which is the inverse of the crystal's electronic permittivity, and is half way between at 0.4 Å.", "As the Fermi level rises through the gap, the defect's charge goes from +2 to +1, then 0, then −2. (+2/+1) lies 0.53 eV above the valence-band top and 3.58 eV below the conduction-band bottom. (+1/0) lies 1.04 eV above the valence-band top and 3.07 eV below the conduction-band bottom. (0/−2) lies 3.86 eV above the valence-band top and 0.25 eV below the conduction-band bottom. It takes more than one electron at once (negative U), and there the charge −1 lies 0.19 eV higher.", "Counting from the valence-band top, the study from r²SCAN's energies, in HSE06's gap of 3.5 eV, has (+2/+1) at 0.42 eV; (+1/0) at 0.99 eV. That puts (+2/+1) 3.10 eV and (+1/0) 2.52 eV below HSE06's conduction-band bottom.", "At a charge of −2, it has 4 Mg at 2.45 Å and 4 S at 2.88 Å. At a charge of 0, it has 1 S at 2.11 Å and 3 Mg at 2.48 Å, and one S atom has moved 1.1 Å away from it. At a charge of +1, with one unpaired electron and 80% of the atoms' spin on three Se and one S, it has 1 S at 2.09 Å and 1 Mg at 2.48 Å, and one S atom has moved 1.0 Å away from it. At a charge of +2, it has 1 S at 2.12 Å and 1 Mg at 2.45 Å, and one S atom has moved 0.8 Å away from it.", "That near the conduction-band bottom, and at so high a charge, (0/−2) may not lie in the gap at all, given the error of the correction for the cell's size."]}, "run_times": {"this_property": ["Our DFT code, r²SCAN DFPT permittivity and Born charges with their ground state (10 atoms, 49 k-points, further k-points of its own for the field's response): 30 s on 4 vCPUs (AMD EPYC).", "Our DFT code, RPA@r²SCAN dielectric matrix at one q-point with its ground state (10 atoms, 9 k-points, 759 empty bands, 150 eV screening cutoff): 18 s on 16 vCPUs (AMD EPYC).", "Our DFT code, DD-RSH-CAM single point (10 atoms, 25 k-points): 15 s on 16 vCPUs (AMD EPYC).", "Our DFT code, DD-RSH-CAM's screened stand-in single point with band energies (10 atoms, 25 k-points, bands at 4 k-points): 30 s on 16 vCPUs (AMD EPYC).", "Our DFT code, r²SCAN single point (10 atoms, 49 k-points): 6 s on 4 vCPUs (AMD EPYC).", "Our DFT code, HSE06 single point with band energies (10 atoms, 25 k-points, bands at 4 k-points): 22 s on 16 vCPUs (AMD EPYC).", "Our DFT code, r²SCAN single point with band energies (10 atoms, 144 k-points, bands at 4 k-points): 6 s on 4 vCPUs (AMD EPYC).", "Our DFT code, r²SCAN DFPT Γ-point phonons, permittivity and Born charges with their ground state (10 atoms, 49 k-points, further k-points of its own for the field's response): 23 s on 16 vCPUs (Intel Xeon).", "pydefect, finite-size charge corrections, 30 runs: 2 to 6 s each on 4 vCPUs (AMD EPYC), summing to 93 s.", "Its runs, timed or not, include those on the perfect crystal, and the semilocal search for the defect's structures."]}}